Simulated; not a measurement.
{"formula": "CsMgNpF6", "space_group": "Imma", "property": "magnetic ground state among collinear orders", "method": {"name": "r²SCAN+U (U = 1 eV on Np)", "program": "dft", "known_error": "Our tests don't give its error for the magnetic order of a compound of Np or Pu, and it can choose the wrong order, or give one to a crystal that really has none."}, "notes": ["The moments are spins alone, and a site's is that within a sphere whose radius is about 0.4 of its atom's shortest bond.", "The values with spin–orbit coupling rest on a further run, with no atom moved and the spins started along c. All the others leave it out. A small change in an actinide's spin doesn't show that the coupling matters little.", "The moments on neptunium are the spins alone, without the orbital moment, which opposes the spin and is usually as large or larger. The real moments on neptunium, and their order, may be quite different, or they may vanish.", "With spin–orbit coupling a gap in r²SCAN+U is usually too narrow, so it needn't be nearer the real one than the gap without."], "caution": "Some of these results are doubtful; see the notes after them.", "structure": {"cell": {"a": 7.428, "b": 8.056, "c": 10.237}, "sites": [["Cs", "4e", 0, 0.25, 0.5885], ["Mg", "4c", 0.25, 0.25, 0.25], ["Np", "4a", 0, 0, 0], ["F", "4e", 0, 0.25, 0.1801], ["F", "4e", 0, 0.25, 0.8826], ["F", "16j", 0.2333, 0.0716, 0.3834]], "relaxed_in": "r²SCAN+U (U = 1 eV on Np)", "starting_structure": "a calculated one from the Alexandria database"}, "values": {"magnetic_order": "antiferromagnetic", "kind_of_order_is_decided_in_this_method": true, "net_moment_μB_per_formula_unit": 0.0, "site_moments_μB": {"Np": [3.47, -3.47]}, "with_spin_orbit": {"sizes_of_spin_moments_μB": {"Np": 3.36}}, "without_it_on_the_same_k_points": {"sizes_of_spin_moments_μB": {"Np": 3.47}}, "list_of_orders": [{"order": "spins opposed in all of the Np–Np pairs at 4.03 Å, none at 6.32 Å and none at 7.43 Å", "energy_meV_per_magnetic_atom": -1.2}, {"order": "spins opposed in all of the Np–Np pairs at 4.03 Å, half at 6.32 Å and all at 7.43 Å", "energy_meV_per_magnetic_atom": -1.2}, {"order": "the ground state's order (spins opposed in all of the Np–Np pairs at 4.03 Å, all at 6.32 Å and none at 7.43 Å)", "energy_meV_per_magnetic_atom": -1.1}, {"order": "spins opposed in half of the Np–Np pairs at 4.03 Å, half at 6.32 Å and none at 7.43 Å", "energy_meV_per_magnetic_atom": -0.8}, {"order": "parallel spins", "energy_meV_per_magnetic_atom": 0}]}, "ground_state": {"method": "r²SCAN+U", "program": "dft", "energy_above_hull_meV_per_atom": 69}, "notes_on_the_results": {"notes": ["By their coarse meshes of k-points, the list's energies can be several meV off.", "Spins are opposed in all of the Np–Np pairs at 4.03 Å. The spins form alternating (011) layers, 3.2 Å apart.", "This is the lowest state found from eight collinear starts. The list's distances and energies, per Np, are from rougher runs with fewer k-points, on the structure relaxed from parallel spins. With the full k-points, and relaxed only where that promised a gain, this state lies 1.2 meV per Np below parallel spins. Relaxing this order promised next to no gain, so its structure is the one to which the parallel start relaxed. The order that is lowest in the list has no final run to set against this one, so the pattern of the opposed spins is in doubt. The list leaves out further states, from −0.6 up.", "The electrons with a U may settle in several states, and this is the lowest that a search found in this cell."]}}